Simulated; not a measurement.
{"formula": "BaMg3Pd2", "space_group": "Cmcm", "property": "optical response and colour of a metal", "method": {"name": "r²SCAN", "program": "dft", "known_error": "In our tests on 21 metals, its reflectance near 633 nm missed the measured one by 4 percentage points in the median, but by 19 to 28 in copper, TiN and AuAl₂, and in an earlier test by 38 in VN."}, "notes": ["The spectrum is that of independent particles, without local fields or spin–orbit coupling. The free electrons' damping isn't calculated, but taken as 0.1 eV. The transitions between bands are smeared by 0.1 eV, and their lifetimes, which would smooth peaks and dips, are left out.", "A reflectance is a flat surface's at normal incidence, and the colour is that of its mirror reflection in daylight. They and ε are means over polarisations. The film is free-standing and has that mean ε, and the sunlight is AM1.5G. The sphere is far smaller than the wavelength, and a value for a range is a mean over photon energy.", "The lowest plasmon is taken as the first energy at which ε₁ rises through zero with an ε₂ under 2, or under 5 if that zero is sharp. The strongest peak of energy loss can lie far higher. Over 8 eV ε₁ often grazes zero, so the plasmon can be many eV wide, and another zero could have counted. Its energy hasn't been tested against measurement."], "values": {"unscreened_plasma_energy_of_free_electrons_eV": 3.12, "least_unscreened_plasma_energy_over_polarisations_eV": 2.91, "polarisation_of_plasmon_and_onset": "along c", "lowest_plasmon_eV": 8.17, "interband_onset_eV": null, "reflectance_percent": {"450 nm": 52, "550 nm": 60, "633 nm": 69, "650 nm": 70}, "permittivity_at_633_nm": {"ε1": -10, "ε2": 9.1}, "interband_ε2": {"0.5 eV": 116, "0.75 eV": 59, "1 eV": 33, "1.25 eV": 25, "1.5 eV": 19, "2 eV": 8.5, "3 eV": 6.7, "5 eV": 3.3}, "plasmonic_quality_−ε1/ε2_at_633_nm": 1.1, "colour_CIELAB": {"L*": 82, "a*": 3, "b*": 8, "C*": 9}, "sunlight_absorbed_by_an_opaque_piece_percent": 32, "daylight_through_a_10_nm_film_percent": 44, "width_of_hyperbolic_range_eV": 0.0, "absorption_of_a_small_sphere_in_water_um2_per_um3": {"400 to 700 nm": 31, "700 to 1350 nm": 5.0}, "mean_interband_ε2_from_800_to_2500_nm": 45}, "structure": {"cell": {"a": 11.194, "b": 8.561, "c": 5.868}, "sites": [["Ba", "4c", 0, 0.1482, 0.25], ["Mg", "4c", 0, 0.5534, 0.25], ["Mg", "8g", 0.203, 0.7743, 0.25], ["Pd", "8e", 0.3011, 0, 0]], "relaxed_in": "r²SCAN", "starting_structure": "a calculated one from the Alexandria database"}, "ground_state": {"method": "r²SCAN", "program": "dft", "energy_above_hull_meV_per_atom": 56, "magnetic_order": "none"}, "notes_on_the_results": {"notes": ["The free electrons' plasma energy is 3.12 eV (2.9 along a, 3.2 along b and 3.3 along c). The plasmon is given for light polarised along c, where the crystal conducts best. With the transitions between bands, the lowest plasmon lies at 8.17 eV, where that polarisation's ε₁ rises through zero and ε₂, with the free electrons' part, is 1.4. By axis, the lowest plasmons are: none under 8 eV along a, 7.84 eV along b and none under 8 eV along c.", "For light polarised along c, the ε₂ of the transitions between bands is already over 1 at 0.3 eV, the lowest energy that is looked at, so no onset is given. A clear window, in which it stays under 1 just above the plasmon, is looked for only where the plasmon lies under 5 eV.", "At 633 nm, by axis, ε is −7.7 + 8.9i along a, −15 + 7.5i along b and −7.5 + 11i along c. Depending on the polarisation, it reflects 63% along a, 81% along b and 62% along c, a contrast of 20 points by the unrounded values.", "The absorption of a small sphere of it in water has no strong, clear peak between 0.5 and 5 eV, but rises to 123 μm² per μm³ by 5 eV. The sphere's plasmon needs ε₁ near −3.5 and a small ε₂.", "From 7.84 eV to 8 eV, the highest that is looked at, ε₁ is negative for one polarisation and positive for another. But to count as hyperbolic it has to be larger in size than ε₂ in both, and no such range is 0.05 eV wide. Within that stretch it comes nearest at 7.99 eV, where ε is −0.24 + 1.6i along a, 0.04 + 1.5i along b and −0.13 + 1.4i along c."]}, "run_times": {"this_property": ["r²SCAN single point with independent-particle optics (12 atoms, 200 k-points, 100-point k-mesh for the optics, 186 bands, k·p interpolation between the k-points): 2.2 min on 4 vCPUs (Intel Xeon)."]}}